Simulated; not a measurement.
{"series": "on bare Rh(111): ZnEt₂ loses one Et after another, the first as it arrives from the gas", "what_changes": "the number of ligands already lost", "about": "These values are gathered from the members' own records, and the series may have further members that aren't given here. A pair of members is compared in the methods that have both. The methods disagree on it if two put it in opposite orders, each by more than any stated margin, and it's otherwise too close to tell if one is within that margin. Signs are counted likewise. A percentage is null where the mean size is within the margin. Agreement between methods doesn't show that they're right.", "quantities": [{"quantity": "the largest rise on the whole way from the reactants to the products, any desorption included, in eV", "methods_and_checks": [{"for": ["0"], "about": "Plane-wave PAW DFT on slabs in the DFT code, with no zero-point terms. A learned potential proposed the structures, r²SCAN+rVV10 converged them, and any other method is a single point on those. This sort of step missed our check against measurements. Against 10 barriers from the gas to the dissociation of H₂, CH₄ and NH₃ on elemental metals, derived from experiments, r²SCAN+rVV10 was off by 0.34 eV on average (55% of their mean size), and too low in 9. Of 24 differences over 0.3 eV between those cases, r²SCAN+rVV10 had the right sign in 24, and was off by 0.26 eV (35%) on average. Most of the references are for a rigid face, where ours relaxes. That of H₂ on Ru is on the way in from the gas, where ours is a later saddle. No precursor was checked. RPBE has no dispersion term, so can put a state that dispersion binds, as it does a large adsorbed molecule, far too high. The methods' agreement is therefore also counted without it."}, {"for": ["1"], "about": "Plane-wave PAW DFT on slabs in the DFT code, with no zero-point terms. A learned potential proposed the structures, r²SCAN+rVV10 converged them, and any other method is a single point on those. This sort of step hasn't been checked against measurements. Where 17 of our saddles' energies from the gas were set against experiments, mostly for small molecules on silicon and metals, r²SCAN+rVV10 was off by 0.38 eV on average (70% of their mean size), and too low in 16. On the same structures the error was 0.30 eV (55%) in rev-vdW-DF2, 0.28 eV (51%) in RPBE. The methods' agreement is therefore also counted without them."}], "members": [{"member": "0", "note": "No saddle was found. Its own record lists a doubt.", "r²SCAN+rVV10": 0.0}, {"member": "1", "note": "Its own record lists a doubt.", "r²SCAN+rVV10": 0.36, "rev-vdW-DF2": 0.37, "RPBE": 0.82}]}, {"quantity": "the reaction energy, in eV", "methods_and_checks": [{"for": ["0"], "about": "Plane-wave PAW DFT on slabs in the DFT code, with no zero-point terms. A learned potential proposed the structures, r²SCAN+rVV10 converged them, and any other method is a single point on those. This sort of step missed our check against measurements. Against 10 barriers from the gas to the dissociation of H₂, CH₄ and NH₃ on elemental metals, derived from experiments, r²SCAN+rVV10 was off by 0.34 eV on average (55% of their mean size), and too low in 9. Of 24 differences over 0.3 eV between those cases, r²SCAN+rVV10 had the right sign in 24, and was off by 0.26 eV (35%) on average. Most of the references are for a rigid face, where ours relaxes. That of H₂ on Ru is on the way in from the gas, where ours is a later saddle. No precursor was checked. RPBE has no dispersion term, so can put a state that dispersion binds, as it does a large adsorbed molecule, far too high. The methods' agreement is therefore also counted without it."}, {"for": ["1"], "about": "Plane-wave PAW DFT on slabs in the DFT code, with no zero-point terms. A learned potential proposed the structures, r²SCAN+rVV10 converged them, and any other method is a single point on those. This sort of step hasn't been checked against measurements. Where 17 of our saddles' energies from the gas were set against experiments, mostly for small molecules on silicon and metals, r²SCAN+rVV10 was off by 0.38 eV on average (70% of their mean size), and too low in 16. On the same structures the error was 0.30 eV (55%) in rev-vdW-DF2, 0.28 eV (51%) in RPBE. The methods' agreement is therefore also counted without them."}], "members": [{"member": "0", "note": "Its own record lists a doubt.", "r²SCAN+rVV10": -2.62, "rev-vdW-DF2": -2.27, "RPBE": -0.93}, {"member": "1", "note": "Its own record lists a doubt.", "r²SCAN+rVV10": -0.01, "rev-vdW-DF2": -0.03, "RPBE": 0.43}], "agreement": {"margin": 0.03, "rev-vdW-DF2 against r²SCAN+rVV10": {"on_each_member's_sign": {"agree": 1, "disagree": 0, "too_close_to_tell": 1}, "on_each_pair's_order": {"agree": 1, "disagree": 0}, "mean_difference": 0.165, "mean_absolute_difference_as_percent_of_the_mean_size": 14.1, "mean_absolute_difference_in_changes_between_members_as_percent_of_their_mean_size": 14.2}, "RPBE against r²SCAN+rVV10": {"on_each_member's_sign": {"agree": 1, "disagree": 0, "too_close_to_tell": 1}, "on_each_pair's_order": {"agree": 1, "disagree": 0}, "mean_difference": 1.06, "mean_absolute_difference_as_percent_of_the_mean_size": 81.0, "mean_absolute_difference_in_changes_between_members_as_percent_of_their_mean_size": 47.9}}}]}